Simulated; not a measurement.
{"formula": "SrCa2Cu", "space_group": "P4/mmm", "property": "Bader charges", "method": {"name": "r²SCAN, with Bader's analysis of the density", "program": "our DFT code", "known_error": "In our tests on over 100 crystals, our DFT code's and VASP's mean charges of an element differed by 0.01 e in the median, and by about 0.3 e at most, in perchlorates, where our DFT code's match a calculation with all the electrons."}, "notes": ["A Bader charge is not an oxidation state: in a salt it's usually smaller, and in an alloy it also counts how the atoms share the space.", "Our own script averages the atoms' charges, and gives any maximum of the density on a bond between two like atoms of a non-metal or metalloid to those atoms.", "Electrons between the atoms, as in an electride, count as an atom's unless the density has a maximum there."], "caution": "Some of these results are doubtful; see the notes after them.", "values": {"mean_charges_e": {"Sr": null, "Ca": null, "Cu": -1.89}, "mean_basin_volumes_Å3": {"Sr": 34.7, "Ca": 22.7, "Cu": 41.8}, "electrons_outside_the_atoms_per_formula_unit": null}, "structure": {"cell": {"a": 3.718, "c": 9.911}, "sites": [["Sr", "1a", 0, 0, 0], ["Ca", "2h", 0.5, 0.5, 0.3298], ["Cu", "1b", 0, 0, 0.5]], "relaxed_in": "r²SCAN", "starting_structure": "a calculated one from the Alexandria database"}, "ground_state": {"method": "r²SCAN", "program": "our DFT code", "energy_above_hull_meV_per_atom": 99, "magnetic_order": "none"}, "notes_on_the_results": {"notes": ["The density has maxima away from the nuclei, whose 0.79 electrons per formula unit belong to no atom.", "Some are so faint that a small change of the density could remove them. Sr has +0.67 e with them and about +0.14 without and Ca has +1.01 e with them and about +0.88 without, so these charges are not settled.", "The basins leave out 11% of the cell, where the density is under 0.001 electrons per bohr³ or belongs to no atom.", "The remaining notes are on the crystal's structure and ground state.", "Another structure of this formula, one from Alexandria in space group Cmcm, lies 38 meV per atom below the crystal."]}, "run_times": {"this_property": ["Our DFT code, r²SCAN single point with Bader charges (4 atoms, 1,568 k-points): 25 s on 4 vCPUs (Intel Xeon)."]}}